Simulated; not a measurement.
{"formula": "Cs2Zn(SO4)2·6H2O", "space_group": "P2_1/c", "property": "elastic stiffness", "method": {"name": "r²SCAN, from the stresses under strains of about 1% with the atoms relaxed, at 0 K", "program": "dft", "known_error": "In our tests of r²SCAN on semiconductors and insulators without moments, the bulk modulus was typically 6% from the measured one (167 crystals), and the shear modulus 4%, mostly too high (57)."}, "notes": ["The constants are the independent ones, in Voigt's notation, with x along a and y in the plane of a and b.", "The first three moduli are a polycrystal's, as Hill's means of Reuss's and Voigt's bounds, and they give the sound speeds and the Debye temperature. The hydrostatic bulk modulus is a single crystal's, in the limit of zero pressure. The minimum conductivity is Cahill's estimate of what vibrations alone would carry in the same solid fully disordered, at high temperature, and isn't the crystal's.", "An elastically stable crystal can still have unstable vibrations.", "The remaining notes are on the crystal's structure and ground state.", "The gap in r²SCAN is typically 20 to 30% too narrow, by our tests."], "values": {"bulk_modulus_GPa": 27.3, "shear_modulus_GPa": 9.5, "young_modulus_GPa": 25.5, "poisson_ratio": 0.34, "elastically_stable": true, "elastic_constants_GPa": {"C11": 41.4, "C12": 20.1, "C13": 24.4, "C22": 47.1, "C23": 15.3, "C33": 41.9, "C44": 8.5, "C55": 14.1, "C66": 5.4, "C15": -6.6, "C25": 0.6, "C35": -4.2, "C46": -0.1}, "density_g_per_cm3": 2.9, "hydrostatic_bulk_modulus_GPa": 26.9, "bulk_modulus_bounds_GPa": [26.9, 27.8], "shear_modulus_bounds_GPa": [8.7, 10.3], "universal_anisotropy_index": 0.96, "bulk_over_shear_modulus": 2.88, "young_moduli_along_x_y_z_GPa": [22.5, 35.8, 27.2], "linear_compressibilities_along_x_y_z_per_TPa": [12.0, 11.6, 13.6], "longitudinal_sound_speed_km_per_s": 3.71, "transverse_sound_speed_km_per_s": 1.81, "mean_sound_speed_km_per_s": 2.03, "debye_temperature_K": 267, "minimum_lattice_thermal_conductivity_W_per_m_K": 0.79}, "measured": ["Measured: density 2.8753 g/cm³ (293 K)."], "structure": {"cell": {"a": 6.368, "b": 12.782, "c": 9.282, "beta": 106.84}, "sites": [["Cs", "4e", 0.355, 0.1449, 0.629], ["Zn", "2a", 0, 0, 0], ["H", "4e", 0.0163, 0.6826, 0.653], ["H", "4e", 0.0741, 0.5961, 0.7775], ["H", "4e", 0.0876, 0.1295, 0.2352], ["H", "4e", 0.3085, 0.6392, 0.5235], ["H", "4e", 0.3178, 0.0992, 0.2091], ["H", "4e", 0.333, 0.5603, 0.4026], ["S", "4e", 0.2587, 0.6455, 0.1048], ["O", "4e", 0.0104, 0.1089, 0.8277], ["O", "4e", 0.0579, 0.6818, 0.1415], ["O", "4e", 0.1616, 0.1128, 0.1592], ["O", "4e", 0.1993, 0.5789, 0.969], ["O", "4e", 0.2941, 0.5645, 0.4972], ["O", "4e", 0.3867, 0.7373, 0.0813], ["O", "4e", 0.3971, 0.5832, 0.2332]], "relaxed_in": "r²SCAN", "starting_structure": "a calculated one from the Materials Project"}, "ground_state": {"method": "r²SCAN", "program": "dft", "energy_above_hull_meV_per_atom": 0, "magnetic_order": "none"}, "run_times": {"this_property": ["r²SCAN relaxation in a fixed cell for the elastic constants, 9 runs (62 atoms, 36 k-points): from 39 s (4 steps) to 2.1 min (6 steps) on 16 vCPUs (Intel Xeon), summing to 12 min."]}}